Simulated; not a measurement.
{"formula": "LiNpF6", "space_group": "C2/m", "property": "electric field gradients and quadrupole couplings", "method": {"name": "r²SCAN+U (U = 1 eV on Np)", "program": "dft", "known_error": "In our tests on 74 crystals, none a known magnet or with a U, 83 quadrupole couplings lay typically 10% from the measured ones, but small ones can be far off, and in four salts with nearly degenerate d orbitals Fe's Mössbauer splittings were mostly 1.6 to 3 times too large."}, "notes": ["The gradients are for atoms at rest. Vzz is the tensor's principal value of largest size. A site's number counts its element's sites in the structure's order.", "Spin–orbit coupling is left out, which can move the gradients at and beside Np. In our tests it moved some heavy elements' by next to nothing, and Bi's in Bi₂Se₃ by over half.", "The gradients are those of the magnetic state, whose order, uneven filling of the orbitals or slight distortion can give a site a gradient or an asymmetry that the structure's symmetry forbids. Where it makes a site's atoms differ, the largest is given.", "The remaining notes are on the crystal's structure and ground state.", "The ground state's moments on neptunium are the spins alone, without the orbital moments that spin–orbit coupling brings. The real moments on neptunium, and their order, may be quite different, or they may vanish.", "With spin–orbit coupling a gap in r²SCAN+U is usually too narrow, so it needn't be nearer the real one than the gap without.", "r²SCAN+U can choose the wrong magnetic order, or give one to a crystal that really has none."], "caution": "The crystal's structure or ground state is in some doubt; see the notes after the results.", "values": {"sites": {"Li": {"Vzz_1e21_V_per_m2": 0.0}, "Np": {"Vzz_1e21_V_per_m2": null}, "F1": {"Vzz_1e21_V_per_m2": 5.89, "asymmetry": 0.35}, "F2": {"Vzz_1e21_V_per_m2": 6.15, "asymmetry": 0.21}}}, "structure": {"cell": {"a": 9.469, "b": 5.722, "c": 5.513, "beta": 124.17}, "sites": [["Li", "2a", 0, 0, 0], ["Np", "2d", 0, 0.5, 0.5], ["F", "4i", 0.2448, 0, 0.354], ["F", "8j", 0.0571, 0.2479, 0.8115]], "relaxed_in": "r²SCAN+U (U = 1 eV on Np)", "starting_structure": "a calculated one, made by putting other elements into a structure from the Materials Project or the Crystallography Open Database and relaxing it with the learned potential PET-OMat"}, "ground_state": {"method": "r²SCAN+U", "program": "dft", "energy_above_hull_meV_per_atom": 0, "magnetic_order": "ferromagnetic", "kind_of_order_is_decided_in_this_method": false}, "notes_on_the_results": {"notes": ["In 10²¹ V/m², Vzz comes out as +1.85 (asymmetry 0.53) at Np. That isn't given as a value, since the f shell may be partly filled, and this calculation can't be relied on for which of its orbitals are filled.", "At Li, Vzz is under 0.005 in size, and is counted as zero.", "The remaining notes are on the crystal's structure and ground state.", "The crystal's relaxation moved far from the starting structure.", "The crystal's relaxation began in space group Fm-3m with 8 atoms in the primitive cell, and didn't keep that symmetry.", "The magnetic order is undecided, since the lowest states are too close to rank with confidence.", "The gap depends on the order: in r²SCAN+U and on the same k-points, another state, with opposed spins and no net moment, has a gap that is 0.06 eV wider.", "The electrons with a U may settle in several states, and this is the lowest that a search found in this cell. An order of f orbitals can distort a crystal far more here than it really does."]}, "run_times": {"this_property": ["r²SCAN+U single point with electric field gradients (8 atoms, 320 k-points, spin-polarised): 9 s on 16 vCPUs (AMD EPYC)."]}}